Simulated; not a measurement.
{"formula": "CuCoP2O7", "space_group": "P1", "property": "band gap and magnetic moments under pressure", "method": {"name": "r²SCAN+U (U = 2.3 eV on Co), from cells of slightly less and more volume with the shape and atoms relaxed, at 0 K", "program": "dft", "known_error": "In our tests of r²SCAN on nine mostly stiff crystals without moments, the gap's dE/d ln V was on average 1.0 eV from the measured one and its dE/dP 7 meV per GPa, though a soft crystal's error per GPa can be many times that, and those tests say nothing of a magnet's slopes."}, "notes": ["The remaining notes are on the crystal's structure and ground state.", "r²SCAN binds monovalent Cu in oxides too weakly against divalent Cu and the metal, by about 0.1 eV for each Cu atom in our test against measurement. So it makes Cu₂O unstable against CuO and Cu, though the real one is stable.", "r²SCAN+U can choose the wrong magnetic order, or give one to a crystal that really has none."], "caution": "Some of these results are doubtful; see the notes after them.", "structure": {"cell": {"a": 4.553, "b": 5.234, "c": 5.409, "alpha": 101.3, "beta": 100.85, "gamma": 101.11}, "sites": [["Cu", "1a", 0, 0, 0], ["Co", "1a", 0.9899, 0.6452, 0.4061], ["P", "1a", 0.4231, 0.512, 0.8951], ["P", "1a", 0.6039, 0.0998, 0.4764], ["O", "1a", 0.2427, 0.3544, 0.0471], ["O", "1a", 0.2398, 0.671, 0.7518], ["O", "1a", 0.2906, 0.9322, 0.3091], ["O", "1a", 0.5322, 0.3079, 0.6959], ["O", "1a", 0.7277, 0.6954, 0.068], ["O", "1a", 0.7883, 0.2534, 0.325], ["O", "1a", 0.7876, 0.9318, 0.6182]], "relaxed_in": "r²SCAN+U (U = 2.3 eV on Co)", "starting_structure": "a calculated one from the Alexandria database"}, "values": {"gap_slope_with_pressure_meV_per_GPa": null, "gap_slope_with_log_volume_eV": null, "least_direct_gap_slope_with_log_volume_eV": null, "log_moment_slope_with_log_volume": null, "hydrostatic_bulk_modulus_GPa": null}, "ground_state": {"method": "r²SCAN+U", "program": "dft", "energy_above_hull_meV_per_atom": 25, "band_gap_eV": 1.3, "magnetic_order": "antiferromagnetic"}, "notes_on_the_results": {"notes": ["Under pressure the cell's shape doesn't follow smoothly, so the numbers that follow may be far off, and don't count as results. With 2% less and more volume (steps of 0.02 in ln V), and the shape and atoms relaxed, in the same magnetic order, the pressure changes by +1.14 and −1.64 GPa, which is a bulk modulus of 69.4 GPa. Each 1% of volume changes a by 0.48%, b by −0.19% and c by 0.84%, and the angles too. The r²SCAN+U gap changes by −181 meV when squeezed and by +59 meV when stretched. Those make no single slope. The squeezed side alone gives a dE/d ln V of 9.06 eV and the stretched side 2.96, and neither counts as a result. The least direct gap changes by −193 meV when squeezed and by +65 meV when stretched. Those make no single slope. The squeezed side alone gives a dE/d ln V of 9.63 eV and the stretched side 3.25, and neither counts as a result. The integral of the spin density's size, which is 0.35 μB per atom, changes by −0.31% when squeezed and by +0.23% when stretched, so d ln m/d ln V is 0.13.", "The remaining notes are on the crystal's structure and ground state.", "The crystal lies 25 meV per atom above another structure of this formula, one built by analogy with a form of ZnCoP₂O₇, in space group P2_1/c.", "The crystal has moments on Cu, which has no U, and in our tests on such compounds the gap in r²SCAN+U was typically a third of HSE06's."]}, "run_times": {"this_property": ["r²SCAN+U relaxation in a fixed cell, 11 runs (22 atoms, 168 k-points, spin-polarised): from 66 s (2 steps) to 3.8 min (7 steps) on 16 vCPUs (AMD EPYC), summing to 31 min.", "r²SCAN+U single point with band energies, 3 runs (22 atoms, 168 k-points, spin-polarised): from 49 s to 71 s (both of those: bands at 97 k-points) on 16 vCPUs (AMD EPYC), summing to 3.1 min.", "Together these used 9.1 vCPU-hours."]}}